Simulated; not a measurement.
{"material": "amorphous SiO₂/largely crystalline HfO₂ with an oxide layer of 50% Bi and 50% Sc, at 3.6×10¹⁴ cations/cm²", "family": "thinner and thicker dipole layers between amorphous silica and largely crystalline hafnia", "design": {"dopant": "Sc", "codopant": "Bi", "share": 50, "cations": 4}, "added_cations_1e14_per_cm2": {"Bi": 1.81, "Sc": 1.81}, "method": "Learned potentials made this structure. NEP89 quenched the two films, and PET-MAD relaxed them, and then, with every mass set to 25 u, melted the middle of the stack at 5000 K, held it at 3200 K for 4.5 ps, cooled it to 1400 K in 9 ps and then to 100 K, and relaxed it. r²SCAN at 500 eV (PAW, Γ point, dipole correction) then relaxed it for up to 12 steps, towards 0.12 eV/Å. Atoms tagged 0 stayed where the potentials put them, and those tagged 2 moved as one body. The undoped stacks' and crystalline oxides' values were calculated beforehand in the DFT code, with the same PAW files. A threshold shift is the vacuum step of a blank, which is the same stack with a layer of HfO₂, less this stack's. The blank's layer has as many cations as this one. What HSE06 adds to the blank is taken from a blank with eight. No cell was tested for whether bonds still join the silica to the hafnia.", "check_against_measurements": "At this dose the method failed its check. With La, Al and Y, mean shifts from the blank were 0.165 V off, where predicting no shift gives 0.166, though the three came out in the measured order. From the stack with no layer, which wasn't the check's zero, they were 0.05 V off. The measured values were interpolated or scaled from other doses, and the other elements and quantities are unchecked at this one. No measured shift was compared for Bi. Measured with Sc alone, in other stacks: −0.05 V for a whole film of its oxide, with fixed charge taken out (Adachi et al., ECS Transactions 11(4), 157, 2007).", "limits": "There is no silicon channel, gate metal or fixed charge, and the layer was put at the interface by hand. The potentials have no explicit long-range electrostatics. PET-MAD's energies favour large dipoles more than r²SCAN's do, so it probably exaggerates differences between layers. The slab's free faces can set its gap. The melt's height is fixed by an assumed volume for each oxide, which the added thickness mostly repeats.", "note": "This is one small glass. Its step scatters from glass to glass by 0.6 to 1.2 V, depending on the layer, so only the mean of many is a prediction. A state's shares are as the DFT code divides it among the atoms, and another division would give other shares.", "zero_of_the_shifts": "The blank only adds HfO₂ to HfO₂, which should shift nothing, yet its vacuum step lies 0.21 ± 0.05 V from that of the stack with no layer, for an unknown cause. So the zero of these shifts is unsure by about that much, and those from the blank were mostly more negative than the measured ones.", "threshold_shift_of_all_cells_V": {"mean": -0.332, "standard_error": 0.062, "cells": 126, "mean_from_the_stack_with_no_layer": -0.119}, "r2SCAN": {"vacuum_step_hafnia_less_silica_eV": -1.56, "slab_gap_eV": 4.304, "highest_filled_state_shares": {"Si": 0.03, "O": 0.86, "Hf": 0.0, "Sc": 0.0, "Bi": 0.11}, "lowest_empty_state_shares": {"Si": 0.03, "O": 0.44, "Hf": 0.11, "Sc": 0.04, "Bi": 0.38}, "threshold_shift_V": 0.117, "largest_force_left_eV_per_angstrom": 0.114, "dopants": {"Bi": {"effective_coordination_number": 3.2, "oxygen_bond_angstrom": 2.134, "share_of_its_oxygens_on_Si": 1.0, "share_of_its_oxygens_on_Hf": 0.29}, "Sc": {"effective_coordination_number": 5.8, "oxygen_bond_angstrom": 2.092, "share_of_its_oxygens_on_Si": 0.08, "share_of_its_oxygens_on_Hf": 1.0}}, "Si_O_Si_bridges": 39, "oxygens_on_one_Si": 18, "O_O_bonds": 0}, "structure_from_the_learned_potentials": {"cell_angstrom": [10.5, 10.5, 28.0], "elements": "Si O O O O O O Si O Si O O Si O Si Si O O O O O O O Si O Si Si Si O Si O O Si O Si O O O Si Si O O O O O O Si Si O O O O O O Si Si O O O O O Si Si O O O O Si O Si O Si Hf O O Hf O O Hf Hf Hf O O Hf O O Hf O O O O O O Hf Hf O O Hf O O O O O O O O Hf O O Hf O O Hf Hf O O Hf O O O O O O Hf O Hf O O O Hf O O O Hf Hf Hf Hf O O O O O Hf Hf O O O Sc O O Bi O Bi Sc", "tags": "1110101010101110100110010101011000111110100101100001110011010011010000012111122211122211212122121112111211122212212212112221211112122121212122221111111111", "positions_angstrom": [[6.732, 1.158, 11.512], [10.264, 10.019, 16.492], [2.192, 5.393, 13.334], [4.388, 4.452, 6.296], [3.55, 6.342, 9.81], [7.135, 4.186, 6.229], [9.679, 1.077, 13.806], [8.097, 5.47, 6.605], [7.21, 10.148, 11.783], [2.338, 1.19, 6.041], [6.677, 1.506, 9.947], [5.652, 2.505, 7.674], [5.052, 7.121, 9.77], [6.49, 6.448, 10.254], [9.09, 6.399, 13.889], [0.326, 8.301, 8.666], [10.155, 9.251, 12.376], [5.387, 7.601, 8.274], [7.51, 8.94, 7.207], [4.751, 1.67, 14.532], [3.53, 3.531, 12.03], [2.685, 3.723, 8.009], [7.8, 0.941, 7.798], [9.042, 2.521, 13.209], [9.202, 10.196, 5.652], [3.715, 0.553, 13.931], [0.176, 9.542, 5.983], [4.789, 2.986, 15.474], [9.549, 5.746, 5.904], [3.723, 2.0, 11.52], [9.723, 6.688, 12.38], [5.148, 8.707, 6.012], [6.307, 1.23, 8.446], [0.181, 9.492, 7.598], [2.772, 7.741, 10.324], [5.216, 1.532, 11.894], [9.951, 8.049, 10.015], [6.38, 7.973, 15.105], [7.294, 5.231, 9.408], [5.132, 10.328, 6.268], [4.601, 9.686, 13.881], [1.743, 5.409, 6.068], [5.978, 4.854, 8.51], [10.093, 3.276, 12.267], [0.517, 6.892, 7.876], [3.347, 1.892, 9.94], [3.603, 4.63, 13.208], [0.481, 6.482, 6.302], [0.49, 7.967, 5.516], [2.345, 2.781, 5.583], [3.814, 0.568, 5.723], [4.293, 8.382, 10.615], [1.891, 8.538, 9.213], [7.721, 2.1, 12.375], [2.765, 4.144, 6.438], [6.256, 7.944, 6.944], [8.105, 4.306, 10.434], [4.903, 5.545, 13.231], [8.501, 5.274, 8.18], [2.938, 0.997, 12.565], [6.557, 0.323, 5.606], [7.849, 10.387, 6.536], [4.938, 8.74, 15.16], [1.625, 7.559, 11.502], [1.267, 0.123, 5.411], [0.869, 2.647, 9.552], [5.297, 0.058, 7.894], [2.272, 2.344, 8.754], [1.971, 1.234, 7.624], [5.749, 4.013, 7.12], [7.004, 6.656, 6.325], [0.013, 7.906, 11.583], [9.94, 2.237, 22.154], [4.732, 7.63, 18.516], [4.666, 0.444, 18.682], [0.611, 5.68, 18.429], [1.952, 0.508, 18.932], [3.542, 3.986, 22.58], [2.1, 7.485, 21.058], [4.691, 5.734, 22.146], [1.377, 4.759, 14.999], [4.869, 9.67, 16.521], [1.625, 3.954, 18.958], [9.938, 5.736, 22.162], [5.94, 5.735, 20.562], [5.982, 0.484, 22.528], [0.602, 2.195, 18.452], [7.445, 5.857, 16.714], [8.79, 7.488, 22.589], [4.793, 5.667, 16.892], [8.794, 0.493, 22.588], [2.319, 9.139, 17.182], [8.791, 3.985, 22.584], [4.689, 9.232, 22.152], [0.674, 9.241, 18.344], [0.69, 9.23, 20.577], [9.676, 4.469, 17.749], [8.257, 3.74, 16.388], [6.72, 4.009, 18.821], [0.733, 3.988, 22.527], [7.256, 7.531, 18.831], [9.962, 0.469, 18.864], [9.804, 2.135, 16.75], [3.218, 9.233, 20.764], [9.98, 7.526, 17.891], [3.956, 7.46, 15.279], [5.822, 5.95, 14.955], [8.469, 2.238, 20.765], [0.734, 0.486, 22.527], [7.355, 7.487, 21.055], [7.29, 2.086, 17.001], [3.542, 7.484, 22.579], [9.941, 9.236, 22.164], [6.04, 5.929, 18.387], [8.468, 9.239, 20.778], [3.214, 5.735, 20.763], [5.92, 9.271, 18.419], [0.697, 2.235, 20.571], [1.826, 1.871, 16.918], [7.155, 0.504, 18.978], [0.688, 5.739, 20.575], [3.221, 2.234, 20.77], [5.983, 3.991, 22.527], [5.931, 2.112, 18.469], [3.543, 0.483, 22.583], [0.625, 1.15, 15.356], [3.606, 3.95, 14.798], [2.545, 0.345, 15.058], [0.992, 2.92, 14.641], [7.356, 0.488, 21.06], [1.816, 7.396, 18.937], [8.467, 5.738, 20.774], [5.982, 7.481, 22.523], [8.41, 7.675, 16.69], [7.353, 3.988, 21.055], [3.241, 0.43, 17.247], [4.689, 2.235, 22.159], [10.072, 5.461, 14.771], [5.943, 2.241, 20.576], [4.488, 2.413, 16.983], [0.732, 7.487, 22.536], [5.943, 9.231, 20.57], [2.104, 3.984, 21.054], [2.105, 0.484, 21.056], [1.775, 5.742, 16.759], [6.139, 3.88, 15.436], [7.509, 9.378, 17.037], [3.237, 7.185, 17.202], [8.612, 3.28, 14.552], [7.58, 5.881, 13.904], [8.444, 9.744, 13.464], [9.133, 7.78, 14.804], [10.294, 4.253, 10.472], [8.638, 0.539, 17.425]]}, "structure_after_r2SCAN": {"cell_angstrom": [10.5, 10.5, 28.0], "elements": "Si O O O O O O Si O Si O O Si O Si Si O O O O O O O Si O Si Si Si O Si O O Si O Si O O O Si Si O O O O O O Si Si O O O O O O Si Si O O O O O Si Si O O O O Si O Si O Si Hf O O Hf O O Hf Hf Hf O O Hf O O Hf O O O O O O Hf Hf O O Hf O O O O O O O O Hf O O Hf O O Hf Hf O O Hf O O O O O O Hf O Hf O O O Hf O O O Hf Hf Hf Hf O O O O O Hf Hf O O O Sc O O Bi O Bi Sc", "tags": "1110101010101110100110010101011000111110100101100001110011010011010000012111122211122211212122121112111211122212212212112221211112122121212122221111111111", "positions_angstrom": [[6.697, 1.001, 11.436], [10.248, 9.915, 16.329], [2.17, 5.166, 13.0], [4.388, 4.452, 6.296], [3.564, 6.322, 9.802], [7.135, 4.186, 6.229], [9.539, 0.992, 13.738], [8.097, 5.47, 6.605], [7.342, 10.039, 11.571], [2.338, 1.19, 6.041], [6.659, 1.577, 9.939], [5.652, 2.505, 7.674], [5.059, 7.112, 9.768], [6.5, 6.451, 10.25], [9.078, 6.305, 13.766], [0.326, 8.301, 8.666], [10.174, 9.183, 12.408], [5.387, 7.601, 8.274], [7.51, 8.94, 7.207], [4.728, 1.605, 14.36], [3.811, 3.378, 11.88], [2.685, 3.723, 8.009], [7.8, 0.941, 7.798], [8.901, 2.422, 13.124], [9.202, 10.196, 5.652], [3.668, 0.49, 13.788], [0.176, 9.542, 5.983], [4.763, 2.919, 15.302], [9.549, 5.746, 5.904], [3.746, 1.828, 11.409], [9.724, 6.618, 12.272], [5.148, 8.707, 6.012], [6.307, 1.23, 8.446], [0.181, 9.492, 7.598], [2.782, 7.721, 10.311], [5.12, 1.062, 11.772], [9.953, 8.055, 10.008], [6.297, 7.88, 14.92], [7.29, 5.227, 9.406], [5.132, 10.328, 6.268], [4.521, 9.608, 13.712], [1.743, 5.409, 6.068], [5.978, 4.854, 8.51], [9.956, 3.072, 12.12], [0.517, 6.892, 7.876], [3.373, 1.795, 9.843], [3.646, 4.533, 12.976], [0.481, 6.482, 6.302], [0.49, 7.967, 5.516], [2.345, 2.781, 5.583], [3.814, 0.568, 5.723], [4.297, 8.366, 10.612], [1.899, 8.519, 9.204], [7.499, 1.986, 12.434], [2.765, 4.144, 6.438], [6.256, 7.944, 6.944], [8.082, 4.275, 10.42], [4.872, 5.542, 13.03], [8.501, 5.274, 8.18], [2.822, 0.991, 12.479], [6.557, 0.323, 5.606], [7.849, 10.387, 6.536], [4.855, 8.649, 14.98], [1.641, 7.541, 11.492], [1.267, 0.123, 5.411], [0.894, 2.638, 9.577], [5.297, 0.058, 7.894], [2.272, 2.344, 8.754], [1.971, 1.234, 7.624], [5.749, 4.013, 7.12], [7.004, 6.656, 6.325], [0.032, 7.874, 11.557], [9.905, 2.162, 21.952], [4.717, 7.543, 18.324], [4.626, 0.37, 18.494], [0.63, 5.587, 18.24], [1.908, 0.409, 18.75], [3.507, 3.91, 22.378], [2.064, 7.409, 20.856], [4.655, 5.659, 21.944], [1.408, 4.668, 14.757], [4.813, 9.583, 16.34], [1.67, 3.894, 18.773], [9.903, 5.661, 21.96], [5.905, 5.66, 20.359], [5.947, 0.409, 22.326], [0.466, 2.238, 18.248], [7.485, 5.735, 16.575], [8.755, 7.412, 22.387], [4.793, 5.606, 16.687], [8.758, 0.418, 22.386], [2.291, 9.059, 17.011], [8.756, 3.91, 22.382], [4.653, 9.156, 21.95], [0.647, 9.199, 18.154], [0.654, 9.154, 20.375], [9.736, 4.176, 17.723], [8.212, 3.621, 16.281], [6.71, 3.914, 18.604], [0.698, 3.912, 22.324], [7.235, 7.448, 18.624], [9.912, 0.441, 18.665], [9.708, 2.027, 16.512], [3.182, 9.158, 20.562], [9.97, 7.409, 17.735], [3.85, 7.392, 15.086], [5.807, 5.862, 14.744], [8.434, 2.162, 20.562], [0.698, 0.411, 22.325], [7.32, 7.411, 20.853], [7.208, 1.966, 16.794], [3.506, 7.409, 22.377], [9.905, 9.16, 21.962], [6.026, 5.84, 18.188], [8.433, 9.163, 20.575], [3.179, 5.66, 20.561], [5.867, 9.2, 18.214], [0.661, 2.16, 20.369], [1.716, 1.801, 16.776], [7.11, 0.424, 18.78], [0.653, 5.664, 20.373], [3.185, 2.158, 20.568], [5.947, 3.916, 22.325], [5.874, 2.023, 18.275], [3.507, 0.407, 22.381], [0.57, 1.069, 15.19], [3.619, 3.916, 14.599], [2.52, 0.299, 14.939], [0.972, 2.842, 14.479], [7.321, 0.412, 20.858], [1.816, 7.286, 18.735], [8.432, 5.662, 20.572], [5.946, 7.406, 22.321], [8.387, 7.576, 16.582], [7.318, 3.912, 20.853], [3.168, 0.371, 17.091], [4.653, 2.159, 21.957], [10.093, 5.378, 14.615], [5.907, 2.166, 20.374], [4.418, 2.363, 16.804], [0.697, 7.412, 22.334], [5.908, 9.155, 20.368], [2.069, 3.909, 20.852], [2.07, 0.408, 20.854], [1.759, 5.628, 16.552], [6.114, 3.804, 15.269], [7.466, 9.283, 16.848], [3.204, 7.102, 17.016], [8.568, 3.274, 14.431], [7.571, 5.787, 13.738], [8.382, 9.635, 13.368], [9.084, 7.676, 14.688], [10.259, 4.214, 10.454], [8.583, 0.442, 17.23]]}, "run_times": ["melt and quench of 2 cells with the learned potential PET-MAD, 64 runs (154 atoms): 2,175 to 4,203 s each on 4 vCPUs (AMD EPYC, Intel Xeon).", "r²SCAN relaxation, 128 runs (154 atoms): 75 to 1,168 s each on 16 vCPUs (AMD EPYC, Intel Xeon).", "HSE06 single point, 4 runs (154 atoms): 345 to 671 s each on 16 vCPUs (AMD EPYC, Intel Xeon)."]}